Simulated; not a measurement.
{"formula": "Yb2Ru3Ga10", "space_group": "P4/mbm", "property": "Mössbauer parameters", "of": {"nucleus": "99Ru"}, "method": {"name": "r²SCAN", "program": "dft", "known_error": "In our tests its isomer shifts missed 11 measured ones by 0.06 mm/s on average, of a range of 1.9."}, "notes": ["The parameters are for atoms at rest. Velocities are for the γ ray of 89.4 keV. The coupling is eQVzz, for the excited level's tabulated quadrupole moment Q of +231 mb (Stone, IAEA, INDC(NDS)-0833, 2021). A site's number counts its element's sites in the structure's order.", "The hyperfine field rests on the calculated magnetic order, leaves out its orbital and dipolar parts, which can be as large, and isn't given as a value. In our tests on two oxides, with parallel spins, it was 0.9 and 2.9 times the measured one.", "The isomer shift is against Ru metal, from the density at the nucleus by a straight line that is fitted to the measured shifts of 11 sites. Four of those are complex ions, which we calculated in salts of our own choice. We haven't compared this nucleus's calculated couplings with measured ones.", "Spin–orbit coupling is left out, which can move the gradients at and beside Yb. In our tests it moved some heavy elements' by next to nothing, and Bi's in Bi₂Se₃ by over half.", "The gradients are those of the magnetic state, whose order, uneven filling of the orbitals or slight distortion can give a site a gradient or an asymmetry that the structure's symmetry forbids.", "The remaining notes are on the crystal's structure and ground state.", "r²SCAN binds trivalent Yb too weakly, by about 0.6 eV for each Yb atom beyond its usual error, and divalent YbCl₂ by 0.4, in our tests against measurement. It also puts Yb's filled 4f levels too high, which narrows the gap of a compound of divalent Yb or closes it."], "caution": "The crystal's structure or ground state is in some doubt; see the notes after the results.", "values": {"sites": {"Ru1": {"isomer_shift_mm_per_s": -0.43, "quadrupole_coupling_mm_per_s": 0.14, "Vzz_1e21_V_per_m2": 1.77, "asymmetry": 0, "Vzz_axis": "along c", "contact_hyperfine_field_T": null}, "Ru2": {"isomer_shift_mm_per_s": -0.48, "quadrupole_coupling_mm_per_s": -0.14, "Vzz_1e21_V_per_m2": -1.76, "asymmetry": 0.44, "Vzz_axis": "along c", "contact_hyperfine_field_T": null}}, "mean_isomer_shift_mm_per_s": -0.46}, "structure": {"cell": {"a": 8.807, "c": 6.37}, "sites": [["Yb", "4g", 0.1834, 0.6834, 0], ["Ru", "2a", 0, 0, 0], ["Ru", "4h", 0.1799, 0.6799, 0.5], ["Ga", "4f", 0, 0.5, 0.2883], ["Ga", "16l", 0.0599, 0.2063, 0.2927]], "relaxed_in": "r²SCAN", "starting_structure": "a measured one from the Crystallography Open Database"}, "ground_state": {"method": "r²SCAN", "program": "dft", "energy_above_hull_meV_per_atom": 14, "magnetic_order": "antiferromagnetic", "kind_of_order_is_decided_in_this_method": false}, "notes_on_the_results": {"notes": ["At Ru1 the calculation gives a contact hyperfine field of size 1.7 T.", "At Ru2 the calculation gives a contact hyperfine field of zero.", "By Löwdin's projections, Ru1's d orbitals hold 7.45 electrons, and dxy + dx²−y² − (dxz + dyz)/2 − dz² is +0.04, with z along the axis of Vzz; Ru2's d orbitals hold 7.47 electrons, and dxy + dx²−y² − (dxz + dyz)/2 − dz² is −0.08, with z along the axis of Vzz. These counts move charge from anions to cations, so they compare only between sites with like neighbours, and to about 0.03 electron. A positive imbalance makes Vzz more positive, but uneven p orbitals, which aren't counted, often outweigh it.", "The remaining notes are on the crystal's structure and ground state.", "The magnetic order is undecided, since the lowest states are too close to rank with confidence. DFT often gives a metal weak moments that the real one lacks, so this one's may not be real.", "Spin–orbit coupling takes the ground state's density of states at the Fermi level from 0.71 to 1.00 per eV per atom. So large a change may come from a sharp peak, and is then unreliable."]}, "run_times": {"this_property": ["r²SCAN single point with electric field gradients, 2 runs (60 atoms, spin-polarised): 5.1 min (100 k-points) and 10 min (64 k-points) on 16 vCPUs (Intel Xeon).", "r²SCAN single point (60 atoms, 100 k-points, spin-polarised): 12 min on 16 vCPUs (Intel Xeon).", "Together these used 7.3 vCPU-hours."]}}